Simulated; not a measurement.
{"material": "TiSi2", "space_group": "Fddd (70)", "method": "Plane-wave PAW DFT in our DFT code, on a perfect, fully ordered crystal, which may really be disordered, or stable only at another pressure or temperature. The main method, r²SCAN, relaxed it at 0 K within its space group, and searched its primitive cell for a lower electronic or magnetic state. Its Fermi surface is in r²SCAN, PBEsol, LAK (the meta-GGA of Lebeda, Aschebrock and Kümmel) and HSE06, all from that structure and any moments, with no further search. Spin–orbit coupling is left out unless it's named. The interpolated bands were cut into sheets at a row of energies, for a thermal mean at 295 K, and Chambers's formula was summed over the electrons' semiclassical orbits on them, without magnetic breakdown. Except in any section on phonons, the scattering isn't calculated. Every state is assumed to have either the same mean free path λ or the same relaxation time, whose size then cancels from the weak-field Hall coefficient.", "definitions": "The Hall tensor R is that of E = (R B) × J, and is negative for electrons. Its mean is a third of its trace. The Hall density is 1/|eR|, from that mean, and counts the carriers only for a single round pocket. ρλ is the resistivity times an equal path, and its mean is that of the mean conductivity. The Hall mobility is the size of the mean R over the mean resistivity, so in an anisotropic metal it mixes directions. It's left out where the anisotropy is extreme, or puts it above the mobility for every choice of axes. The ballistic conductance is per area of the named plane. x lies along a, y in the plane of a and b, and z at right angles to both.", "tests": "Our tests, as shares of a Hall tensor's largest component (or of 0.5e-10 m³/C, if that is more), for assumed scattering: in the main method, finer meshes and sheets moved about 4,000 metals' tensors at 0 K by a median 0.3%, about one in 100 by over 10%, and the worst by 56%. Our own sum over the triangles stands in for the orbits where the usual sheets failed, where ρλ differs over tenfold between directions, or where the tensors at 0 and 295 K lie very far apart. In PBEsol, VASP with BoltzTraP2 repeated 131 cells of up to 8 atoms within a median 2.5% for equal paths and 5% for equal times, though a tenth were over about 20% off, and the worst 73%. The finer settings moved the mean transverse magnetoresistance at 100 T nm by a median 0.3% of itself and up to 20%, where it's over 0.001%. HSE06's k-mesh is twice as coarse as the others', and neither it nor the phonons' meshes were tested.", "lab_check": "Our Hall coefficients missed their lab check, which was fixed beforehand for equal paths. In 15 nonmagnetic compounds at room temperature, two of them silicides and none an aluminide, the main method's differed from the measured ones by a median 59%, with one sign wrong, and 5 of 14 elements' signs were wrong too. For equal times the compounds' differed by 57%, with no sign wrong. With the phonons' own scattering they differed by 39%, with no sign wrong, in the 14 that gave a value. Most of the measurements are of films or were read off figures, and three doubtful ones were left out. Other studies of three of our worst misses, which we looked for only afterwards, differ from those used by up to tenfold and lie nearer to ours, so these figures may overstate our errors up to twofold.", "series": ["Wiring metals, liners' compounds and the leading candidates: Hall coefficients", "The Si–Ti system: Hall coefficients"], "doubts": ["Some of these results are doubtful; see the notes after them."], "with_the_phonons'_scattering": {"method": "The linearised Boltzmann equation was solved at 295 K, at each functional's own 0 K lattice and without spin–orbit coupling, with harmonic phonons and their couplings from density-functional perturbation theory. It leaves out thermal expansion, anharmonicity, defects and all other scattering. The mean free path is ρλ over the resistivity, averaged over three axes.", "by_method": {"r²SCAN": {"Hall_coefficient_1e-10_m3_C": {"field along a": 0.275, "field along b": -1.13, "field along c": -0.35, "mean": -0.402}, "resistivity_uohm_cm": {"along a": 10.2, "along b": 11.3, "along c": 11.6, "mean": 11.0}, "mean_free_path_nm": 11.1, "Hall_mobility_cm2_V_s": 3.7, "cell_lengths_A": [4.779, 8.228, 8.521]}}, "the_resistivity's_lab_check": "This method missed its lab check. At room temperature the main method differed from the measured phonon-limited resistivities of 10 compounds by a factor of 1.6 on average (7 too low). Studies of one compound can differ by 70%. It differed from 16 less certain values, most of which include defects' resistance, by a factor of 1.9 on average (15 too low)."}, "Hall_coefficient_at_295_K_for_assumed_scattering_1e-10_m3_C": {"r²SCAN": {"equal_mean_free_paths": {"field along a": 1.99, "field along b": 1.6, "field along c": 2.17, "mean": 1.92}, "equal_relaxation_times": {"field along a": -0.031, "field along b": -1.29, "field along c": -0.672, "mean": -0.666}}, "PBEsol": {"equal_mean_free_paths": {"field along a": 2.02, "field along b": 1.66, "field along c": 2.18, "mean": 1.96}, "equal_relaxation_times": {"field along a": -0.035, "field along b": -1.32, "field along c": -0.754, "mean": -0.703}}, "LAK": {"equal_mean_free_paths": {"field along a": 1.97, "field along b": 1.6, "field along c": 2.17, "mean": 1.92}, "equal_relaxation_times": {"field along a": 0.0, "field along b": -1.22, "field along c": -0.586, "mean": -0.603}}, "HSE06": {"equal_mean_free_paths": {"field along a": 2.14, "field along b": 1.44, "field along c": 2.12, "mean": 1.9}, "equal_relaxation_times": {"field along a": 0.027, "field along b": -1.36, "field along c": -0.773, "mean": -0.701}}}, "its_mean_for_equal_paths": {"sign": "All 4 methods with a value have it positive, though they share that assumption.", "range_across_methods_1e-10_m3_C": 0.06, "as_percent_of_their_mean_size": 3.1, "equal_times_give_the_opposite_sign_in": ["r²SCAN", "PBEsol", "LAK", "HSE06"]}, "by_band_in_r²SCAN_for_equal_paths": {"about": "The bands near the Fermi level, upwards in energy, but for those with next to no part. Two that a screw axis sticks together on a face of the zone count as one.", "bands": [{"percent_of_the_conductivity": 3.4, "part_of_the_mean_Hall_coefficient_1e-10_m3_C": 0.484}, {"percent_of_the_conductivity": 20.6, "part_of_the_mean_Hall_coefficient_1e-10_m3_C": 1.33}, {"percent_of_the_conductivity": 40.8, "part_of_the_mean_Hall_coefficient_1e-10_m3_C": 1.24}, {"percent_of_the_conductivity": 35.2, "part_of_the_mean_Hall_coefficient_1e-10_m3_C": -1.13}]}, "magnetoresistance": {"about": "The rise of the resistivity in a field, in % and to no finer than 0.001, for equal paths. It depends only on the field times the path. A mean is over fields and currents along x, y and z. These values have no lab check.", "transverse_mean": {"r²SCAN": {"100 T nm": 0.57, "1000 T nm": 24.0}, "PBEsol": {"100 T nm": 0.57, "1000 T nm": 24.0}, "LAK": {"100 T nm": 0.57, "1000 T nm": 24.0}, "HSE06": {"100 T nm": 0.57, "1000 T nm": 24.0}}, "longitudinal_mean": {"r²SCAN": {"100 T nm": 0.27, "1000 T nm": 10.0}, "PBEsol": {"100 T nm": 0.27, "1000 T nm": 10.0}, "LAK": {"100 T nm": 0.27, "1000 T nm": 10.0}, "HSE06": {"100 T nm": 0.24, "1000 T nm": 9.5}}, "in_r²SCAN_at_100_T_nm": {"field along x": {"current along x": 0.17, "current along y": 0.69, "current along z": 0.59}, "field along y": {"current along x": 0.47, "current along y": 0.28, "current along z": 0.44}, "field along z": {"current along x": 0.44, "current along y": 0.8, "current along z": 0.34}}}, "Fermi_surface": {"r²SCAN": {"rho_lambda_1e-16_ohm_m2": {"along a": 10.7, "along b": 12.1, "along c": 13.9, "mean": 12.1}, "mean_speed_1e5_m_s": 7.0, "ballistic_conductance_1e15_S_m2": {"(001)": 0.535, "(100)": 0.672, "(010)": 0.593, "(110)": 0.656, "(101)": 0.644, "(011)": 0.612, "(111)": 0.64}}, "PBEsol": {"rho_lambda_1e-16_ohm_m2": {"along a": 10.8, "along b": 12.1, "along c": 13.9, "mean": 12.1}, "mean_speed_1e5_m_s": 6.49, "ballistic_conductance_1e15_S_m2": {"(001)": 0.535, "(100)": 0.671, "(010)": 0.592, "(110)": 0.655, "(101)": 0.644, "(011)": 0.611, "(111)": 0.64}}, "LAK": {"rho_lambda_1e-16_ohm_m2": {"along a": 10.7, "along b": 12.0, "along c": 13.8, "mean": 12.0}, "mean_speed_1e5_m_s": 7.26, "ballistic_conductance_1e15_S_m2": {"(001)": 0.538, "(100)": 0.675, "(010)": 0.597, "(110)": 0.659, "(101)": 0.647, "(011)": 0.615, "(111)": 0.644}}, "HSE06": {"rho_lambda_1e-16_ohm_m2": {"along a": 11.3, "along b": 12.3, "along c": 14.2, "mean": 12.5}, "mean_speed_1e5_m_s": 8.23, "ballistic_conductance_1e15_S_m2": {"(001)": 0.522, "(100)": 0.644, "(010)": 0.578, "(110)": 0.632, "(101)": 0.619, "(011)": 0.598, "(111)": 0.618}}}, "at_0_K": {"Hall_coefficient_1e-10_m3_C": {"r²SCAN": {"equal_mean_free_paths": {"field along a": 2.1, "field along b": 1.61, "field along c": 2.19, "mean": 1.97}, "equal_relaxation_times": {"field along a": -0.02, "field along b": -1.3, "field along c": -0.664, "mean": -0.66}}}, "largest_change_of_a_component_with_finer_meshes_and_sheets_in_r²SCAN": {"equal_mean_free_paths": {"1e-10_m3_C": 0.003, "percent_of_the_largest_component": 0.1}, "equal_relaxation_times": {"1e-10_m3_C": 0.003, "percent_of_the_largest_component": 0.2}}}, "second_code": {"method": "VASP 6.6.1's PBEsol bands on the same structure, interpolated by BoltzTraP2 and summed at 295 K by our own code. That interpolation converges slowly where bands cross, so its values on a coarser mesh are given too.", "Hall_coefficient_1e-10_m3_C_from_10316_distinct_k_points": {"equal_mean_free_paths": {"field along a": 2.03, "field along b": 1.65, "field along c": 2.18, "mean": 1.95}, "equal_relaxation_times": {"field along a": -0.059, "field along b": -1.35, "field along c": -0.771, "mean": -0.726}}, "Hall_coefficient_1e-10_m3_C_from_4437_distinct_k_points": {"equal_mean_free_paths": {"field along a": 2.03, "field along b": 1.65, "field along c": 2.19, "mean": 1.96}, "equal_relaxation_times": {"field along a": 0.0, "field along b": -1.31, "field along c": -0.722, "mean": -0.678}}, "largest_difference_from_dft's_PBEsol_as_percent_of_its_largest_component": {"equal_mean_free_paths": 0.6, "equal_relaxation_times": 2.0}}, "copper_calculated_likewise": {"Hall_coefficient_at_295_K_1e-10_m3_C": {"with_the_phonons'_scattering": {"r²SCAN": -0.399, "PBEsol": -0.389, "RPBE": -0.477}, "equal_mean_free_paths": {"r²SCAN": -0.357, "PBEsol": -0.358, "LAK": -0.35, "HSE06": -0.375}, "equal_relaxation_times": {"r²SCAN": -0.452, "PBEsol": -0.453, "LAK": -0.444, "HSE06": -0.472}}, "transverse_magnetoresistance_at_100_T_nm_percent": {"r²SCAN": 0.027, "PBEsol": 0.027, "LAK": 0.027, "HSE06": 0.028}}, "structure_in_r²SCAN": {"conventional_cell": {"lengths_A": [4.7789, 8.228, 8.5215], "angles_deg": [90.0, 90.0, 90.0]}, "primitive_vectors_A": [[0.0, 4.114, 4.2607], [2.3894, 0.0, 4.2607], [2.3894, 4.114, 0.0]], "fractional_sites": [["Ti", 0.75, 0.75, 0.75], ["Ti", 0.5, 0.5, 0.5], ["Si", 0.0875, 0.4125, 0.0875], ["Si", 0.4125, 0.0875, 0.4125], ["Si", 0.1625, 0.8375, 0.1625], ["Si", 0.8375, 0.1625, 0.8375]]}, "notes_on_the_results": {"doubts": ["In HSE06 the program warned of a possible lower state, with a gap or unpaired spins, though true metals can get that warning too. None was searched for.", "The mean Hall coefficient's sign depends on the scattering: r²SCAN's for equal paths is the opposite of that for equal times and the phonons' own scattering in r²SCAN, and so may be wrong."]}, "run_times": ["r²SCAN relaxation of the crystal, with a search for lower electronic states, in our DFT code (6 atoms): 120 s on 16 vCPUs (AMD EPYC).", "r²SCAN Fermi sheets at 295 K, with their orbits in a magnetic field, in our DFT code (6 atoms): 247 s on 16 vCPUs (AMD EPYC).", "r²SCAN Fermi sheets at 0 K, with their orbits in a magnetic field, in our DFT code, 2 runs (6 atoms): 24 to 125 s each on 16 vCPUs (AMD EPYC, Intel Xeon).", "PBEsol Fermi sheets at 295 K, with their orbits in a magnetic field, in our DFT code (6 atoms): 168 s on 16 vCPUs (Intel Xeon).", "LAK Fermi sheets at 295 K, with their orbits in a magnetic field, in our DFT code (6 atoms): 351 s on 16 vCPUs (Intel Xeon).", "HSE06 Fermi sheets at 295 K, with their orbits in a magnetic field, in our DFT code (6 atoms): 144 s on 16 vCPUs (AMD EPYC).", "r²SCAN phonons and their Hall coefficient, in our DFT code (6 atoms): 6,499 s on 32 vCPUs (Intel Xeon)."]}